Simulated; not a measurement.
{"formula": "Sr2Fe(PO4)3", "space_group": "C2/c", "property": "relaxed structure and formation energy", "method": {"name": "r²SCAN+U (U = 2.5 eV on Fe)", "program": "dft", "known_error": "On oxides and halides with a U in our tests, it missed measured formation enthalpies by 0.03 eV per atom and volumes by 1% on average. Its competing phases and elements may have used any of our builds. Put on one zero, their energies agreed within 0.13 meV per atom in nine of ten, but about one magnetic run in fifty ended in another state."}, "notes": ["A learned potential took the relaxation's first steps, and DFT finished it. No distortion of lower symmetry was looked for, except any that an order of spins or orbitals brings, so the crystal may be unstable against one.", "The hull is built from a list of measured and predicted phases of these elements, in the same method. Most of those were relaxed by a learned potential and then loosely by DFT, which in a few left the potential's cell as it was.", "The energies of the metals with a U, and of O₂, F₂ and Cl₂, each have a shift that is fitted to measured formation enthalpies.", "A label such as P1 counts that element's sites, in the structure's order.", "The formation energy is relative to fcc Sr (ferromagnetic in r²SCAN, unlike the real metal; the moments lower that metal by about 8 meV per Sr atom), Fe's fitted energy, black P (measured enthalpies usually start from red P or else from white P, which lies higher) and O₂'s fitted energy.", "Our list of phases has no other structure of this formula, so none was compared.", "Its gap is called direct or indirect in the zone of the magnetic cell, which is twice as large as the crystal's primitive cell and folds its bands.", "In our tests on oxides, the gap in r²SCAN with a U missed measured ones by 0.5 eV on average, and was about as often too wide as too narrow.", "r²SCAN+U can choose the wrong magnetic order, or give one to a crystal that really has none."], "values": {"formation_energy_eV_per_atom": -2.507, "energy_above_hull_meV_per_atom": 133, "band_gap_eV": 0.96, "gap_is_direct": false, "least_direct_gap_eV": 0.98, "density_g_per_cm3": 3.71, "volume_Å3_per_atom": 12.84, "magnetic_order": "antiferromagnetic", "kind_of_order_is_decided_in_this_method": true, "net_moment_μB_per_formula_unit": 0.0, "dimensions_of_bonding": 3, "is_polar": false, "nearest_neighbours_Å": {"P–O": 1.53, "Fe–O": 1.96, "Sr–O": 2.45}, "neighbours": {"Sr": "8 O at 2.45 to 2.82 Å [1 more O at 3.15 Å]", "Fe": "6 O (2 at 1.96, 2 at 1.98 and 2 at 2.09 Å) [FeO₆ octahedron]", "P1 and P2": "4 O at 1.53 to 1.55 Å", "O1 and O4": "1 P at 1.54 Å and 1 Sr at 2.45 to 2.65 Å", "O2": "1 P at 1.53 Å and 3 Sr (1 at 2.56, 1 at 2.74 and 1 at 2.82 Å)", "O3, O5 and O6": "1 P at 1.54 to 1.55 Å, 1 Fe at 1.96 to 2.09 Å (P–O–Fe 137 to 153°) and 1 Sr at 2.52 to 2.71 Å"}, "shortest_distances_of_other_pairs_Å": {"Sr–Fe": 3.67}, "lowest_mixture_of_other_formulas": [{"formula": "Sr2P2O7", "space_group": "Pnma", "share_of_atoms": 0.489, "formation_energy_eV_per_atom": -3.117, "structure_is_from": "the Materials Project"}, {"formula": "SrFe2(P2O7)2", "space_group": "P-1", "share_of_atoms": 0.233, "formation_energy_eV_per_atom": -2.492, "structure_is_from": "the Materials Project"}, {"formula": "SrFe3O(PO4)3", "space_group": "P2_1/m", "share_of_atoms": 0.222, "formation_energy_eV_per_atom": -2.405, "structure_is_from": "the Materials Project"}, {"formula": "O2", "share_of_atoms": 0.056}], "energy_above_that_mixture_meV_per_atom": 133}, "structure": {"cell": {"a": 11.135, "b": 11.469, "c": 8.884, "beta": 125.44}, "sites": [["Sr", "8f", 0.2028, 0.0391, 0.2959], ["Fe", "4c", 0.25, 0.25, 0], ["P", "4e", 0, 0.5198, 0.25], ["P", "8f", 0.0578, 0.1944, 0.5459], ["O", "8f", 0.0664, 0.4439, 0.172], ["O", "8f", 0.0887, 0.0887, 0.4681], ["O", "8f", 0.1111, 0.198, 0.0545], ["O", "8f", 0.1136, 0.3095, 0.5191], ["O", "8f", 0.136, 0.4078, 0.8938], ["O", "8f", 0.1328, 0.173, 0.7546]], "relaxed_in": "r²SCAN+U (U = 2.5 eV on Fe)", "before_relaxation": {"source": "a calculated one from the Materials Project", "space_group": "C2/c", "cell": {"a": 11.257, "b": 11.805, "c": 9.08, "beta": 125.91}, "sites": [["Sr", "8f", 0.2052, 0.0406, 0.3008], ["Fe", "4c", 0.25, 0.25, 0], ["P", "4e", 0, 0.5309, 0.25], ["P", "8f", 0.0592, 0.1918, 0.5492], ["O", "8f", 0.0705, 0.4579, 0.1797], ["O", "8f", 0.0907, 0.0901, 0.4698], ["O", "8f", 0.1106, 0.1905, 0.0505], ["O", "8f", 0.1105, 0.3062, 0.524], ["O", "8f", 0.1321, 0.3974, 0.9001], ["O", "8f", 0.1362, 0.1695, 0.7562]]}}, "notes_on_the_results": {"notes": ["Through its 8 O, Sr shares edges with 2 Sr, 1 Fe and 2 P, and corners with 2 Sr, 1 Fe and 4 P. Through its 6 O, Fe shares edges with 2 Sr, and corners with 2 Sr and 6 P. Through its 4 O, P1 shares corners with 4 Sr and 2 Fe. Through its 4 O, P2 shares edges with 2 Sr, and corners with 2 Sr and 2 Fe.", "The relaxed crystal is itself among the listed phases, one from the Materials Project, and the Materials Project or the COD lists a sample in its space group. But such lists sometimes leave out a sample's hydrogen, and with so much oxygen that one may really be a hydrate or a hydroxide, so this crystal needn't have been made.", "Occupations of the d shells' natural orbitals, out of 1 for each spin, with U = 2.5 eV on Fe: Fe, majority 1.00 × 2, 0.99 × 3 and minority 0.25, 0.19, 0.11, 0.08, 0.07."]}, "run_times": {"relaxation_and_ground_state": ["The learned potential PET-OMat, first guess at the structure, which DFT may not use (36 atoms): 19 s on 4 vCPUs (AMD EPYC).", "r²SCAN+U single point, 15 runs (spin-polarised): from 12 s (36 atoms, 24 k-points) to 52 s (72 atoms, 40 k-points) on 16 vCPUs (AMD EPYC), summing to 6.0 min.", "r²SCAN+U single point (36 atoms, 3×3×3 k-mesh, light settings): 17 s on 4 vCPUs (AMD EPYC).", "r²SCAN+U search for the lowest filling of the orbitals (36 atoms, 9 k-points, spin-polarised, light settings): 83 s on 4 vCPUs (AMD EPYC).", "r²SCAN+U relaxation, 2 runs (spin-polarised): 44 s (36 atoms, 48 k-points, 7 steps) and 66 s (72 atoms, 24 k-points, 6 steps) on 16 vCPUs (AMD EPYC).", "r²SCAN+U single point with band energies, 3 runs (72 atoms, 40 k-points, spin-polarised): from 57 s (bands at 10 k-points) to 2.7 min (bands at 81 k-points) on 16 vCPUs (AMD EPYC), summing to 5.4 min.", "Together these used 3.7 vCPU-hours."]}}